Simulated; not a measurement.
{"property": "capture of carriers at a defect's level", "host": "Hf₀.₅Zr₀.₅O₂ in hafnia's polar orthorhombic form, with Hf and Zr in alternate (001) planes", "formula": "HfZrO4", "space_group": "Pc", "defect": "Sc on a site of Hf next to Y on a site of Hf", "symbol": "Sc_Hf–Y_Hf", "level": "(-1/-2)", "series": ["Capture at the levels of Sc_Hf–Y_Hf in Hf₀.₅Zr₀.₅O₂ in hafnia's polar orthorhombic form, with Hf and Zr in alternate (001) planes", "Capture at the (-1/-2) level of Sc_Hf in Hf₀.₅Zr₀.₅O₂ in hafnia's polar orthorhombic form, with Hf and Zr in alternate (001) planes, alone and with a neighbouring defect", "Capture at the (-1/-2) level of Y_Hf in Hf₀.₅Zr₀.₅O₂ in hafnia's polar orthorhombic form, with Hf and Zr in alternate (001) planes, alone and with a neighbouring defect"], "method": "Every value is calculated by DFT, and not measured, in our plane-wave PAW DFT code. Each is under its method's name: the screened hybrid HSE06; DD-r²SCAN, which is r²SCAN with a share of 1/ε∞ = 0.205 of unscreened exact exchange; the middle-range hybrid HISS; or plain r²SCAN, whose gap is too narrow. The cell has 144 sites, on r²SCAN's lattice, with one mean-value k-point and smooth cutoffs centred on 510 eV (HSE06 and HISS) and 540 eV (DD-r²SCAN and r²SCAN). Each charge's start came from a search of many sites, shapes and spins in r²SCAN and HSE06, on an earlier build. HSE06 relaxed those starts. To find two states that a downhill path joins, one charge's structure is then given the other charge and relaxed. Each method relaxed both states at those spins, and followed each along the line through the minima, with closed shells kept unpolarised. Lower electronic states were searched for at both minima's structures, and not at the other points. The points take a looser SCF tolerance than the default, which moved a test's energy by under 0.2 meV. Where the carrier leaves its orbital on the defect, the difference of the two curves is extended as a straight line. Levels have Kumagai and Oba's correction (Phys. Rev. B 89, 195205), and count from that method's own band edges. The ions beyond the cell are added, as a second vibration that a point charge displaces, to the relaxation energies, Huang–Rhys factors, light, barriers and cross-sections. Cross-sections follow Alkauskas, Yan and Van de Walle (Phys. Rev. B 90, 075202), on each method's anharmonic curves. All take HSE06's electron–phonon coupling with the bands within 26 meV of the edge, uncorrected for the cell's charge, and a point charge's Sommerfeld factor at HSE06's harmonic mean mass. That analysis is by our own code. There is no spin–orbit coupling, dispersion term, vibrational entropy or narrowing of the gap by vibrations.", "lab_check": {"result": "This kind missed most of the marks that were set before it was compared with measurements. Only its levels passed. The figures are HSE06's, mostly for Si, Ge and GaN, and no gate oxide or silicon nitride was checked.", "levels": "Passed in HSE06 and DD-r²SCAN, and missed in the other two. 55 of 57 were found, and missed by 0.13 eV on average (10% of the gap), and by up to 0.67. DD-r²SCAN's missed by 0.13, HISS's by 0.18 and r²SCAN's by 0.28. Differences within a host missed by 0.14 eV, which is 90% of their mean size, though those over 0.2 eV had the right sign in 93% of pairs. The only three in oxides (Ga₂O₃ and ZnO) were all about 0.4 eV too shallow (34 to 71% of their depth). HSE06's gaps of GaN and AlN are 8% too narrow, and the other hybrids' 5 to 16% too wide. Oxides' gaps may be further off.", "relaxation_energies": "Missed. 20 were too large by 0.17 eV on average (53% of the measured mean), as an offset and not a factor, and the other hybrids' were larger still. In GaN about 0.07 eV of that comes from how the measured ones are defined. Changes within a host were good to 28%, and those over 0.1 eV had the right sign in 96% of pairs. Ten phonon energies were 37% too low, largely as they leave out the ions beyond the cell.", "light": "Missed. All 16 energies were too low, by 0.45 eV on average (17%; DD-r²SCAN's missed by 12% and HISS's by 11%) and by up to 1.3 in ZnO, though changes over 0.2 eV within a host all had the right sign. Ten widths in GaN were within 11% on average, but their order was unreliable.", "cross_sections": "Missed badly. 30 of 44 got a value. The 16 that release under three times their relaxation energy were off by a median factor of 10, and by up to 10⁵. The other 14 were off by a median factor of about 6,000, and by up to 10¹⁰ or more, nearly all too low, as were all 7 at attractive centres.", "barriers": "Missed. The cross-sections' own had a value for only 11, which missed by 0.02 eV on average, or as much as their size. Of the 16 classical barriers on the curves, 8 were under 0.1 eV, and the rest were 0.12 to 2.3 eV. So a high barrier or a small cross-section here doesn't show that the real capture is slow."}, "known_error": "A random sample, of 69 levels of 25 defects, was repeated in HSE06 in a cell about twice as large, at one k-point. In gaps over 2 eV the levels moved by 0.3% of the gap on average, the relaxation energies by 1.5% of their mean and the barriers by 5% of theirs. In narrower gaps those were 1.3%, 7% and 27%, the last mostly in a few cases. Cross-sections typically moved under twofold, but at worst by over 10⁵ (in Ge). By the later, fuller set of those repeats, about one in nine distances between the minima, and one in seven Huang–Rhys factors, moved by 10% or more. Searching 26 crossings in all coordinates changed their barriers by about 20% of their mean, and lowered 5 by over 0.1 eV. In a small cell, VASP's HSE06 repeated 172 sums of the two relaxation energies to 0.3% of their mean in the wider gaps, and to 0.5% in the narrower. In one more it ended in another electronic state, and was 55% higher. A barrier that rests on an extended curve is rough. Searching 61 defects again, with three times the random moves, found a lower state at 7 of their 183 stable charges (4%).", "definitions": "Q is the mass-weighted distance along the straight line from the higher charge's minimum (x = 0) to the lower's (x = 1). A charge's relaxation energy is its energy at the other's structure above its own minimum. Its phonon energy is from the cell's curvature along Q about that minimum, and its Huang–Rhys factor counts the phonons in its relaxation. A barrier on the curves is the least classical energy at which the two states meet, with the carrier at its band's edge. Tunnelling or a crossing off the line can make a real activation energy far lower, and a repulsive centre's field adds to it. Marcus's is (released − λ)²/4λ, for the mean relaxation energy λ, where the two are within twofold. A capture is inverted if it releases more than the final charge's relaxation energy. Light's energies are vertical ones, between the level and that band's edge. They're given where they lie in the gap and both charges keep the carrier on the defect, and don't show that it glows. A width is at half height, for a Gaussian. It takes one vibration along the line for all those in the cell, and so is narrower than they would give wherever soft and stiff ones both take part. A cross-section is for direct capture by many phonons alone, into one final structure, and is the coefficient over √(3kT/m), with the density-of-states mass. It leaves out capture through excited or hydrogen-like states, other vibrations, Auger capture and light, so a real one can be far larger. The carrier is taken to be in its band, though many oxides trap holes by themselves. A host's atom between the sites, with an empty site beside it, has sometimes just swung aside by about 1 Å, with its bonds whole. A small v is a vacancy.", "notes_with_values_in_HSE06_unless_they_name_another_method": ["In this host HSE06 traps a hole with no defect, about 0.35 eV from its band's edge. So a defect binds one only by as much as its level is deeper than that.", "Some of these results are doubtful; see the notes after them."], "band_gap_eV": {"HSE06": 5.62, "DD-r²SCAN": 6.33, "HISS": 6.49, "r²SCAN": 4.47}, "level_above_valence_band_eV": {"HSE06": 0.98, "DD-r²SCAN": 1.4, "HISS": 1.55, "r²SCAN": 0.36}, "distance_between_the_minima_u½Å": {"HSE06": 2.52, "DD-r²SCAN": 2.58, "HISS": 2.67, "r²SCAN": 2.23}, "longest_move_of_an_atom_Å": {"HSE06": 0.17, "DD-r²SCAN": 0.17, "HISS": 0.18, "r²SCAN": 0.16}, "part_of_each_relaxation_energy_from_ions_beyond_the_cell_eV": 0.29, "states": [{"charge": -1, "net_spin_μB": 1, "structure_in_HSE06": "One Y lies on a 7-fold site of Hf, with 7 O at 2.15 to 2.37 Å. One Sc lies on a 7-fold site of Hf, with 7 O at 2.10 to 2.32 Å. Those two atoms are 3.98 Å apart.", "relaxation_is_a_rough_one_from_an_extended_curve_in": "HSE06 and r²SCAN", "relaxation_energy_eV": {"HSE06": 1.09, "DD-r²SCAN": 1.16, "HISS": 1.38, "r²SCAN": 0.77}, "phonon_energy_meV": {"HSE06": 34, "DD-r²SCAN": 35, "HISS": 36, "r²SCAN": 30}, "Huang_Rhys_factor": {"HSE06": 27.0, "DD-r²SCAN": 28.0, "HISS": 34.0, "r²SCAN": 20.0}}, {"charge": -2, "net_spin_μB": 0, "structure_in_HSE06": "One Y lies on a 7-fold site of Hf, with 7 O at 2.16 to 2.37 Å. One Sc lies on a 7-fold site of Hf, with 7 O at 2.01 to 2.38 Å. Those two atoms are 3.76 Å apart.", "relaxation_energy_eV": {"HSE06": 1.28, "DD-r²SCAN": 1.34, "HISS": 1.43, "r²SCAN": 1.11}, "phonon_energy_meV": {"HSE06": 38, "DD-r²SCAN": 38, "HISS": 38, "r²SCAN": 37}, "Huang_Rhys_factor": {"HSE06": 30.0, "DD-r²SCAN": 31.0, "HISS": 33.0, "r²SCAN": 26.0}}], "electron_capture": {"reaction": "Sc_Hf–Y_Hf(-1) + e⁻ → Sc_Hf–Y_Hf(-2)", "centre": "repulsive", "energy_released_eV": {"HSE06": 4.63, "DD-r²SCAN": 4.93, "HISS": 4.94, "r²SCAN": 4.11}, "barrier_on_the_curves_eV": {"DD-r²SCAN": "over 2.5", "HISS": "over 2.5"}, "Marcus's_barrier_eV": {"HSE06": "over 2.5", "DD-r²SCAN": "over 2.5", "HISS": 2.22, "r²SCAN": "over 2.5"}, "emitted_light_eV": {"HSE06": 3.35, "DD-r²SCAN": 3.59, "HISS": 3.51, "r²SCAN": 3.0}, "its_width_at_0_K_eV": {"HSE06": 0.57, "DD-r²SCAN": 0.58, "HISS": 0.59, "r²SCAN": 0.59}, "absorbed_light_that_frees_the_carrier_eV": {"DD-r²SCAN": 6.09, "HISS": 6.33}, "doubts_on_the_cross_section": "In HSE06 the capture releases over three times its relaxation energy, where one vibration gives far too little, and other routes usually take over.", "direct_multiphonon_cross_section_at_300_K_cm²": {"HSE06": "under 1e-24", "DD-r²SCAN": "under 1e-24", "HISS": "under 1e-24", "r²SCAN": "under 1e-24"}, "in_HSE06": {"coupling_eV_per_u½Å": 0.018, "coupling_taken_at": "Sc_Hf–Y_Hf(-1)", "Sommerfeld_factor_at_300_K": 0.015}}, "hole_capture": {"reaction": "Sc_Hf–Y_Hf(-2) + h⁺ → Sc_Hf–Y_Hf(-1)", "centre": "attractive", "energy_released_eV": {"HSE06": 0.98, "DD-r²SCAN": 1.4, "HISS": 1.55, "r²SCAN": 0.36}, "barrier_rests_on_an_extended_curve_in": "HSE06, DD-r²SCAN, HISS and r²SCAN", "barrier_on_the_curves_eV": {"HSE06": 0.0, "DD-r²SCAN": 0.01, "HISS": 0.01, "r²SCAN": 0.06}, "Marcus's_barrier_eV": {"HSE06": 0.01, "DD-r²SCAN": 0.0, "HISS": 0.0, "r²SCAN": 0.09}, "emitted_light_eV": {"DD-r²SCAN": 0.24, "HISS": 0.17}, "absorbed_light_that_frees_the_carrier_eV": {"HSE06": 2.27, "DD-r²SCAN": 2.74, "HISS": 2.98, "r²SCAN": 1.46}, "doubts_on_the_cross_section": "A value over 1.7e-14 cm² passes what s-wave scattering allows at 300 K, so it only shows that the capture is very fast.", "direct_multiphonon_cross_section_at_300_K_cm²": {"HSE06": 8.8e-13, "DD-r²SCAN": 8.4e-13, "HISS": 8.9e-13, "r²SCAN": 9.5e-14}, "its_range_among_the_hybrids_in_decades": 0.0, "in_HSE06": {"coupling_eV_per_u½Å": 0.051, "coupling_taken_at": "Sc_Hf–Y_Hf(-1)", "Sommerfeld_factor_at_300_K": 18.0, "coefficient_at_300_K_cm³_per_s": 6.5e-06, "cross_section_cm²": {"150 K": 2e-12, "450 K": 5.2e-13}, "its_activation_energy_near_300_K_eV": -0.03}}, "agreement_between_methods": {"the_level_lies": {"in the gap's lower half": "HSE06, DD-r²SCAN, HISS and r²SCAN"}, "the_lower_barrier_on_the_curves_is": {"the hole's": "HSE06, DD-r²SCAN, HISS and r²SCAN"}, "the_electron's_capture_is": {"inverted": "HSE06, DD-r²SCAN, HISS and r²SCAN"}, "the_hole's_capture_is": {"not inverted": "HSE06 and r²SCAN", "inverted": "DD-r²SCAN and HISS"}, "range_of_λ_among_the_hybrids_as_percent_of_its_mean": 17}, "atoms_in_HSE06": {"orbital_that_takes_the_carrier": "By Löwdin's projections at x = 0.5 and one k-point, which can make like atoms differ, it has 65% on O2 (mostly p) and 9% on O7 (mostly p), and 3% on the half of the atoms that is furthest from the defect.", "bonds_and_near_distances_that_change_most_Å_from_-1_to_-2": ["Zr1–O2 2.220 → 2.034", "O16–Zr1 2.194 → 2.337", "O2–Y1 2.371 → 2.244", "O4–Sc1 2.129 → 2.254", "O2–Sc1 2.120 → 2.014", "Zr1–O14 2.094 → 2.175"], "columns": "atom | place at x = 0, in Å from the defect's middle | move to x = 1, in Å | moments at x = 0 and 1, in μB | Bader charges likewise", "nearest_atoms": ["Y1 | -1.39 1.42 -0.01 | 0.06 -0.04 -0.03 | 0.01 0.00 | 2.27 2.26", "Sc1 | 1.39 -1.42 0.01 | -0.05 0.15 -0.05 | 0.00 0.00 | 2.17 2.18", "O1 | -0.08 -2.31 1.22 | -0.01 0.03 -0.02 | 0.00 0.00 | -1.38 -1.39", "O2 | 0.51 0.29 -0.87 | -0.04 0.05 -0.01 | 0.78 0.00 | -0.86 -1.38", "O3 | 2.42 -2.71 -1.33 | -0.03 0.04 -0.01 | 0.00 0.00 | -1.39 -1.40", "O4 | 2.58 -2.68 1.24 | -0.01 0.02 -0.01 | 0.00 0.00 | -1.38 -1.38", "O5 | -2.20 -0.39 -0.85 | -0.07 0.00 -0.01 | 0.03 0.00 | -1.38 -1.39", "O6 | 1.86 -0.28 1.78 | 0.00 0.01 0.01 | 0.01 0.00 | -1.36 -1.37", "O7 | 3.04 -0.27 -0.79 | 0.06 0.00 -0.02 | 0.06 0.00 | -1.34 -1.37", "O8 | -2.78 2.50 1.28 | 0.01 -0.01 -0.01 | 0.00 0.00 | -1.39 -1.39", "O9 | -0.75 0.39 1.91 | -0.01 0.01 0.01 | 0.00 0.00 | -1.36 -1.37", "O10 | -0.20 2.81 -1.37 | 0.00 0.05 0.02 | 0.00 0.00 | -1.40 -1.40", "O11 | -0.03 2.80 1.26 | 0.00 0.01 0.01 | 0.00 0.00 | -1.39 -1.39", "O13 | -0.77 0.42 -3.29 | -0.02 -0.03 -0.07 | 0.03 0.00 | -1.36 -1.38", "Zr1 | 1.01 1.47 -2.69 | -0.03 -0.09 0.13 | 0.00 0.00 | 2.73 2.73", "O14 | -0.06 2.78 -3.92 | 0.00 -0.03 0.03 | 0.00 0.00 | -1.38 -1.39", "O15 | 5.69 0.40 -0.79 | 0.03 0.01 0.01 | 0.00 0.00 | -1.38 -1.38", "O16 | 2.58 2.42 -3.88 | 0.02 0.00 0.01 | 0.00 0.00 | -1.39 -1.39"]}, "curves_in_HSE06": {"columns": "x | Q in u½Å | the cell's energy in eV above its own minimum, of Sc_Hf–Y_Hf(-1) | of Sc_Hf–Y_Hf(-2). Brackets mark a point that the curve leaves out, as one charge's electrons are changing their state there or before it, and a dash one that wasn't obtained.", "points": ["-1.67 | -4.21 | 2.604 | 6.530", "-1.23 | -3.10 | 1.402 | 4.628", "-0.81 | -2.04 | 0.603 | 3.104", "-0.40 | -1.00 | 0.145 | 1.897", "0.00 | 0.00 | 0.000 | 0.996", "0.25 | 0.63 | 0.055 | 0.571", "0.50 | 1.26 | 0.215 | 0.259", "0.75 | 1.89 | 0.462 | 0.066", "1.00 | 2.52 | (0.734) | 0.000", "1.37 | 3.44 | (0.969) | 0.151", "1.72 | 4.34 | – | 0.616", "2.07 | 5.22 | – | 1.419", "2.43 | 6.11 | – | 2.623"]}, "host_crystal": {"primitive_cell_Å": ["0.0000 5.0511 0.0000", "-0.0077 0.0000 5.0781", "5.2654 0.0000 -0.0080"], "supercell_matrix": [[-2, 1, -1], [1, -2, -1], [-1, -2, 1]], "nearest_image_Å": 12.5, "means_over_directions_in_r²SCAN": {"optical_permittivity": 4.88, "static_permittivity": 23.6, "mean_longitudinal_optical_phonon_meV": 83}, "masses_of_one_band_and_valley_in_HSE06": {"electron": {"density_of_states": 1.8, "harmonic_mean": 1.8}, "hole": {"density_of_states": 2.5, "harmonic_mean": 1.7}}}, "notes_on_the_results": {"notes_with_values_in_HSE06_unless_they_name_another_method": ["Sc_Hf–Y_Hf(-1) is never the lowest charge (a negative U), by at least 0.29 eV: 0 and -2 are equal at 1.27 eV from the valence band's edge.", "In the search for starts this pair at -2 lay above its separated parts at every Fermi level, so there it isn't bound, and would last only while they can't move.", "In DD-r²SCAN the carrier changes its orbital on the defect between the minima. The curves keep to one orbital, so barriers beyond that change are less sure."]}, "run_times": ["HSE06 relaxation and search for lower electronic states in our DFT code, 3 runs (144 atoms): 29 to 80 s each on one H100.", "HSE06 in our DFT code: both charges' relaxations, the points of both curves, and the searches for lower electronic states (144 atoms): 229 s on one H100.", "HSE06 relaxation of the perfect supercell, and band edges in the primitive cell, in our DFT code (144 atoms): 24 s on one H200.", "HSE06 electron–phonon couplings with the band edges in our DFT code (144 atoms): 170 s on one H100.", "DD-r²SCAN in our DFT code: both charges' relaxations, the points of both curves, and the searches for lower electronic states (144 atoms): 273 s on one H100.", "DD-r²SCAN relaxation of the perfect supercell, and band edges in the primitive cell, in our DFT code (144 atoms): 24 s on one H200.", "HISS in our DFT code: both charges' relaxations, the points of both curves, and the searches for lower electronic states (144 atoms): 315 s on one H100.", "HISS relaxation of the perfect supercell, and band edges in the primitive cell, in our DFT code (144 atoms): 34 s on one H200.", "r²SCAN in our DFT code: both charges' relaxations, the points of both curves, and the searches for lower electronic states (144 atoms): 876 s on 32 vCPUs (Intel Xeon 6975P-C).", "r²SCAN relaxation of the perfect supercell, and band edges in the primitive cell, in our DFT code (144 atoms): 17 s on 32 vCPUs (AMD EPYC)."]}